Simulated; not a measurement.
{"formula": "USb2", "space_group": "P4/nmm", "property": "band gap", "method": {"name": "HSE06, without phonons or spin–orbit coupling", "program": "dft", "known_error": "In our tests HSE06 closed several narrow gaps, of up to 0.3 eV, and an optical one of 0.75 eV. A zero can also be false where the real crystal has a lower symmetry."}, "notes": ["The run keeps the crystal's symmetry, so it could miss a gap that needs orbitals or charges to order.", "The remaining notes are on the crystal's structure and ground state.", "A partly filled 5f shell has several states in r²SCAN, and a calculation can end in one that is up to 0.1 eV per atom above the lowest, with another gap and another ranking of the magnetic orders. In our tests, r²SCAN's volumes for metals with moments on uranium ran from 4% too small to 7% too large.", "DFT can miss strong correlation in the 5f bands of uranium, so the real states at the Fermi level may be quite different.", "r²SCAN+rVV10 can give a metal moments that are too large, or that the real one lacks, and can choose the wrong order."], "caution": "The crystal's structure or ground state is in some doubt; see the notes after the results.", "values": {"band_gap_eV": 0.0}, "measured": ["Measured: band gap 0 eV (a metal, no gap)."], "structure": {"origin_choice": 2, "cell": {"a": 4.316, "c": 8.841}, "sites": [["U", "2c", 0.25, 0.25, 0.2799], ["Sb", "2a", 0.75, 0.25, 0], ["Sb", "2c", 0.25, 0.25, 0.6392]], "relaxed_in": "r²SCAN+rVV10", "starting_structure": "a measured one from the Crystallography Open Database"}, "ground_state": {"method": "r²SCAN+rVV10", "program": "dft", "energy_above_hull_meV_per_atom": 0, "band_gap_eV": 0.0, "band_gap_with_spin_orbit_eV": 0.0, "magnetic_order": "antiferromagnetic"}, "notes_on_the_results": {"notes": ["The remaining notes are on the crystal's structure and ground state.", "The ground state's moments on uranium are the spins alone, without the orbital moments that spin–orbit coupling brings. The real moments on uranium, and their order, may be quite different, and in many such metals they vanish.", "In its magnetic order, a distortion strains the crystal by up to 1.5% and shifts atoms by up to 0.02 Å, which is averaged out in the structure that is given."]}, "run_times": {"this_property": ["HSE06 single point with band energies (12 atoms, 48 k-points, bands at 14 k-points, spin-polarised): 31 min on 16 vCPUs (AMD EPYC).", "HSE06 single point with band energies (12 atoms, 48 k-points, bands at 14 k-points, spin-polarised): 17 min on 32 vCPUs (AMD EPYC).", "PBEsol+U single point, 3 runs (12 atoms, 8 k-points, spin-polarised): 19 to 38 s each on 4 vCPUs, summing to 78 s.", "PBEsol+U search for the lowest filling of the orbitals (12 atoms, 8 k-points, spin-polarised, light settings): 94 s on 4 vCPUs (AMD EPYC).", "HSE06 single point with band energies, with its SCF unconverged, 4 runs (12 atoms, 48 k-points, bands at 14 k-points, spin-polarised): 1.7 to 3.6 min each on 32 vCPUs (AMD EPYC), summing to 11 min.", "Together these used 23 vCPU-hours."]}}